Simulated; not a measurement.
{"formula": "RbKTeO4", "space_group": "Ama2", "property": "orbital make-up of the electronic states", "method": {"name": "r²SCAN, with Löwdin's projections of the states", "program": "our DFT code", "known_error": "In our tests on 61 crystals, our DFT code and VASP agreed within 0.05 eV on a centre and 1 point on a share nine times in ten, but another choice of orbitals often changes a share by 10 to 60% of itself, and typically moves a centre by 0.1 eV, or by 0.3 for an early metal's d and 0.7 for a metal's p."}, "notes": ["Our DFT code projects the states on free atoms' orbitals, made orthogonal by Löwdin's method, and our own script averages over energy, so counts and shares are approximate.", "A shell's centre is the mean energy of the middle 80% of its filled states, over all its element's atoms, and its marks are the means around their 10% and 90% points. Its count includes its share of the bonds, so a formally empty shell has one too.", "What a shell has below the lowest energy that is counted, as in the 2s bands of N, O and F, is left out, so its count can be short.", "Energies are from the valence-band top, and states are counted down to −12 eV, or −17 for Rb 4p, K 3p and Te 5s. A shell may have gaps between its marks, so its centre is a mean and needn't be a level. Weight in a distant band can pull a mark far out, and the centre too.", "The shares of the highest filled and the lowest empty state are means over any states that are degenerate with them. Those within 0.3 eV can differ, since a flatter band nearby can outweigh that state.", "These states are calculated without spin–orbit coupling, which would split Rb 4p and Te 5p.", "The remaining notes are on the crystal's structure and ground state.", "The gap in r²SCAN is typically 20 to 30% too narrow, by our tests."], "caution": "Some of these results are doubtful; see the notes after them.", "structure": {"cell": {"a": 8.366, "b": 10.69, "c": 6.532}, "sites": [["Rb", "4b", 0.25, 0.1916, 0], ["K", "4a", 0, 0, 0.4931], ["Te", "4b", 0.25, 0.3453, 0.4861], ["O", "4b", 0.25, 0.4375, 0.722], ["O", "4b", 0.25, 0.4531, 0.2685], ["O", "8c", 0.0748, 0.2455, 0.4715]], "relaxed_in": "r²SCAN", "starting_structure": "a calculated one, made by putting other elements into a structure from the Materials Project or the Crystallography Open Database and relaxing it with the learned potential PET-OMat"}, "values": {"filled_shells": {"Rb 4p": {"electrons_per_atom": 6.0, "centre_eV": -8.32, "lower_mark_eV": -8.4, "upper_mark_eV": -8.1}, "K 3p": {"electrons_per_atom": 6.0, "centre_eV": -10.63, "lower_mark_eV": -10.7, "upper_mark_eV": -10.6}, "Te 5s": {"electrons_per_atom": 0.7, "centre_eV": -7.43, "lower_mark_eV": -8.0, "upper_mark_eV": -7.3}, "Te 5p": {"electrons_per_atom": 1.4, "centre_eV": -3.51, "lower_mark_eV": -3.6, "upper_mark_eV": -2.9}, "O 2p": {"electrons_per_atom": 5.0, "centre_eV": -1.21, "lower_mark_eV": -4.0, "upper_mark_eV": -0.2}}, "shares_within_0.3_eV_of_the_valence_band_top_percent": {"O 2p": 98, "the rest": 2}, "shares_within_0.3_eV_of_the_conduction_band_bottom_percent": {"O 2p": 32, "Te 5s": 15, "the rest": 53}, "shares_of_the_highest_filled_state_percent": {"O 2p": 98, "the rest": 2}, "shares_of_the_lowest_empty_state_percent": {"O 2p": 28, "Te 5s": 13, "the rest": 58}}, "ground_state": {"method": "r²SCAN", "program": "our DFT code", "energy_above_hull_meV_per_atom": 29, "magnetic_order": "none"}, "notes_on_the_results": {"notes": ["The highest energy at which Rb 4p holds most of the states is −8.18 eV, and the next band begins 0.55 eV above that. The highest energy at which K 3p holds most of the states is −10.53 eV, and the next band begins 2.05 eV above that.", "The rest of the states lies in shells that aren't named, such as most elements' outer s, or in no orbital, as between the atoms. At the conduction-band bottom it is so large that the named shells are a poor description. Most metals' empty p shells aren't projected on, so their neighbours' counts and shares take in part of that weight."]}, "run_times": {"this_property": ["Our DFT code, r²SCAN single point with density of states (14 atoms, 75 k-points, 700-point k-mesh for the density of states): 54 s on 16 vCPUs (Intel Xeon)."]}}